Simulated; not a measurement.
{"series": "Ions by the loss of X from Mo(CO)2(NO)X, in the gas", "what_changes": "the ligand X", "about": "These values are gathered from the members' own records, and the series may have further members that aren't given here. A pair of members is compared in the methods that have both. The methods disagree on it if two put it in opposite orders, each by more than any stated margin, and it's otherwise too close to tell if one is within that margin. Signs are counted likewise. A percentage is null where the mean size is within the margin. Agreement between methods doesn't show that they're right.", "quantities": [{"quantity": "the threshold at 0 K of dissociative attachment, with the electron on what is lost, in eV", "methods_and_checks": ["A threshold is the least energy that an electron has to bring for the parts at rest, with no barrier or resonance calculated, and a negative one means that the step gives out energy. Single points in PySCF, in a triple-zeta basis with diffuse functions (quadruple zeta for CCSD(T)), on ωB97X-D3(BJ) structures, with a shared spin–orbit shift and, unless the value is vertical, zero-point energy. A member may never have been made. Each ion has the lowest form that any start reached. Other isomers weren't searched for, and may lie lower. Thresholds of attachment aren't checked against measurements."], "members": [{"member": "e⁻ + MoCp(CO)2(NO) → Mo(CO)2(NO) + Cp⁻ (X = Cp)", "note": "The double hybrid lies 0.87 eV outside the other functionals' range for this value. Either side may be wrong, as where one determinant describes a species badly. In the reference determinant of B2GP-PLYP-D3(BJ), Mo(CO)2(NO) is a mixture of spins (⟨S²⟩ is 1.24, against 0.75 for a pure doublet), which makes B2GP-PLYP-D3(BJ) less sure.", "ωB97M-V": 3.34, "PBE0-D3(BJ)": 3.21, "r²SCAN-D4": 3.13, "B2GP-PLYP-D3(BJ)": 4.21}, {"member": "e⁻ + Mo(MeCp)(CO)2(NO) → Mo(CO)2(NO) + MeCp⁻ (X = MeCp, methylcyclopentadienyl)", "note": "The double hybrid lies 0.89 eV outside the other functionals' range for this value. Either side may be wrong, as where one determinant describes a species badly. In the reference determinant of B2GP-PLYP-D3(BJ), Mo(CO)2(NO) is a mixture of spins (⟨S²⟩ is 1.24, against 0.75 for a pure doublet), which makes B2GP-PLYP-D3(BJ) less sure.", "ωB97M-V": 3.49, "PBE0-D3(BJ)": 3.36, "r²SCAN-D4": 3.26, "B2GP-PLYP-D3(BJ)": 4.39}, {"member": "e⁻ + Mo(EtCp)(CO)2(NO) → Mo(CO)2(NO) + EtCp⁻ (X = EtCp, ethylcyclopentadienyl)", "note": "The double hybrid lies 0.89 eV outside the other functionals' range for this value. Either side may be wrong, as where one determinant describes a species badly. In the reference determinant of B2GP-PLYP-D3(BJ), Mo(CO)2(NO) is a mixture of spins (⟨S²⟩ is 1.24, against 0.75 for a pure doublet), which makes B2GP-PLYP-D3(BJ) less sure.", "ωB97M-V": 3.47, "PBE0-D3(BJ)": 3.32, "r²SCAN-D4": 3.22, "B2GP-PLYP-D3(BJ)": 4.35}], "agreement": {"margin": 0.05, "all methods": {"on_each_member's_sign": {"agree": 3, "disagree": 0}, "on_each_pair's_order": {"agree": 2, "disagree": 0, "too_close_to_tell": 1}}, "PBE0-D3(BJ) against ωB97M-V": {"on_each_member's_sign": {"agree": 3, "disagree": 0}, "on_each_pair's_order": {"agree": 2, "disagree": 0, "too_close_to_tell": 1}, "mean_difference": -0.137, "mean_absolute_difference_as_percent_of_the_mean_size": 4.0, "mean_absolute_difference_in_changes_between_members_as_percent_of_their_mean_size": 13.3}, "r²SCAN-D4 against ωB97M-V": {"on_each_member's_sign": {"agree": 3, "disagree": 0}, "on_each_pair's_order": {"agree": 2, "disagree": 0, "too_close_to_tell": 1}, "mean_difference": -0.23, "mean_absolute_difference_as_percent_of_the_mean_size": 6.7, "mean_absolute_difference_in_changes_between_members_as_percent_of_their_mean_size": 26.7}, "B2GP-PLYP-D3(BJ) against ωB97M-V": {"on_each_member's_sign": {"agree": 3, "disagree": 0}, "on_each_pair's_order": {"agree": 2, "disagree": 0, "too_close_to_tell": 1}, "mean_difference": 0.883, "mean_absolute_difference_as_percent_of_the_mean_size": 25.7, "mean_absolute_difference_in_changes_between_members_as_percent_of_their_mean_size": 20.0}}}, {"quantity": "the threshold at 0 K of dissociative ionisation, in eV", "methods_and_checks": ["A threshold is the least energy that an electron has to bring for the parts at rest, with no barrier or resonance calculated, and a negative one means that the step gives out energy. Single points in PySCF, in a triple-zeta basis with diffuse functions (quadruple zeta for CCSD(T)), on ωB97X-D3(BJ) structures, with a shared spin–orbit shift and, unless the value is vertical, zero-point energy. A member may never have been made. Each ion has the lowest form that any start reached. Other isomers weren't searched for, and may lie lower. The check that follows covers only the members that are marked as within it. On 16 measured thresholds of dissociative ionisation (of halomethanes, three hydrides and three carbonyls), ωB97M-V is off by a mean of 0.25 eV (2.1%), which passes the limit of 3% that was set beforehand, as do its trends."], "members": [{"member": "e⁻ + MoCp(CO)2(NO) → Mo(CO)2(NO)⁺ + Cp + 2 e⁻ (X = Cp)", "ωB97M-V": 11.67, "PBE0-D3(BJ)": 11.73, "r²SCAN-D4": 11.71, "B2GP-PLYP-D3(BJ)": 12.08}, {"member": "e⁻ + Mo(MeCp)(CO)2(NO) → Mo(CO)2(NO)⁺ + MeCp + 2 e⁻ (X = MeCp, methylcyclopentadienyl)", "ωB97M-V": 11.65, "PBE0-D3(BJ)": 11.7, "r²SCAN-D4": 11.67, "B2GP-PLYP-D3(BJ)": 12.08}, {"member": "e⁻ + Mo(EtCp)(CO)2(NO) → Mo(CO)2(NO)⁺ + EtCp + 2 e⁻ (X = EtCp, ethylcyclopentadienyl)", "ωB97M-V": 11.69, "PBE0-D3(BJ)": 11.73, "r²SCAN-D4": 11.69, "B2GP-PLYP-D3(BJ)": 12.12}], "agreement": {"margin": 0.05, "all methods": {"on_each_member's_sign": {"agree": 3, "disagree": 0}, "on_each_pair's_order": {"agree": 0, "disagree": 0, "too_close_to_tell": 3}}, "PBE0-D3(BJ) against ωB97M-V": {"on_each_member's_sign": {"agree": 3, "disagree": 0}, "on_each_pair's_order": {"agree": 0, "disagree": 0, "too_close_to_tell": 3}, "mean_difference": 0.05, "mean_absolute_difference_as_percent_of_the_mean_size": 0.4, "mean_absolute_difference_in_changes_between_members_as_percent_of_their_mean_size": null}, "r²SCAN-D4 against ωB97M-V": {"on_each_member's_sign": {"agree": 3, "disagree": 0}, "on_each_pair's_order": {"agree": 0, "disagree": 0, "too_close_to_tell": 3}, "mean_difference": 0.02, "mean_absolute_difference_as_percent_of_the_mean_size": 0.2, "mean_absolute_difference_in_changes_between_members_as_percent_of_their_mean_size": null}, "B2GP-PLYP-D3(BJ) against ωB97M-V": {"on_each_member's_sign": {"agree": 3, "disagree": 0}, "on_each_pair's_order": {"agree": 0, "disagree": 0, "too_close_to_tell": 3}, "mean_difference": 0.423, "mean_absolute_difference_as_percent_of_the_mean_size": 3.6, "mean_absolute_difference_in_changes_between_members_as_percent_of_their_mean_size": null}}}, {"quantity": "the threshold at 0 K of dissociative attachment, with the electron on what remains, in eV", "methods_and_checks": ["A threshold is the least energy that an electron has to bring for the parts at rest, with no barrier or resonance calculated, and a negative one means that the step gives out energy. Single points in PySCF, in a triple-zeta basis with diffuse functions (quadruple zeta for CCSD(T)), on ωB97X-D3(BJ) structures, with a shared spin–orbit shift and, unless the value is vertical, zero-point energy. A member may never have been made. Each ion has the lowest form that any start reached. Other isomers weren't searched for, and may lie lower. Thresholds of attachment aren't checked against measurements."], "members": [{"member": "e⁻ + MoCp(CO)2(NO) → Mo(CO)2(NO)⁻ + Cp (X = Cp)", "ωB97M-V": 3.54, "PBE0-D3(BJ)": 3.28, "r²SCAN-D4": 3.09, "B2GP-PLYP-D3(BJ)": 3.52}, {"member": "e⁻ + Mo(MeCp)(CO)2(NO) → Mo(CO)2(NO)⁻ + MeCp (X = MeCp, methylcyclopentadienyl)", "ωB97M-V": 3.52, "PBE0-D3(BJ)": 3.24, "r²SCAN-D4": 3.05, "B2GP-PLYP-D3(BJ)": 3.51}, {"member": "e⁻ + Mo(EtCp)(CO)2(NO) → Mo(CO)2(NO)⁻ + EtCp (X = EtCp, ethylcyclopentadienyl)", "ωB97M-V": 3.56, "PBE0-D3(BJ)": 3.28, "r²SCAN-D4": 3.07, "B2GP-PLYP-D3(BJ)": 3.56}], "agreement": {"margin": 0.05, "all methods": {"on_each_member's_sign": {"agree": 3, "disagree": 0}, "on_each_pair's_order": {"agree": 0, "disagree": 0, "too_close_to_tell": 3}}, "PBE0-D3(BJ) against ωB97M-V": {"on_each_member's_sign": {"agree": 3, "disagree": 0}, "on_each_pair's_order": {"agree": 0, "disagree": 0, "too_close_to_tell": 3}, "mean_difference": -0.273, "mean_absolute_difference_as_percent_of_the_mean_size": 7.7, "mean_absolute_difference_in_changes_between_members_as_percent_of_their_mean_size": null}, "r²SCAN-D4 against ωB97M-V": {"on_each_member's_sign": {"agree": 3, "disagree": 0}, "on_each_pair's_order": {"agree": 0, "disagree": 0, "too_close_to_tell": 3}, "mean_difference": -0.47, "mean_absolute_difference_as_percent_of_the_mean_size": 13.3, "mean_absolute_difference_in_changes_between_members_as_percent_of_their_mean_size": null}, "B2GP-PLYP-D3(BJ) against ωB97M-V": {"on_each_member's_sign": {"agree": 3, "disagree": 0}, "on_each_pair's_order": {"agree": 0, "disagree": 0, "too_close_to_tell": 3}, "mean_difference": -0.01, "mean_absolute_difference_as_percent_of_the_mean_size": 0.3, "mean_absolute_difference_in_changes_between_members_as_percent_of_their_mean_size": null}}}]}